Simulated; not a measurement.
{"formula": "C5H12Cl2N4OZn", "space_group": "P-1", "property": "orbital make-up of the electronic states", "method": {"name": "r²SCAN+rVV10, with Löwdin's projections of the states", "program": "our DFT code", "known_error": "In our tests on 61 crystals, our DFT code and VASP agreed within 0.05 eV on a centre and 1 point on a share nine times in ten, but another choice of orbitals often changes a share by 10 to 60% of itself, and typically moves a centre by 0.1 eV, or by 0.3 for an early metal's d and 0.7 for a metal's p."}, "notes": ["Our DFT code projects the states on free atoms' orbitals, made orthogonal by Löwdin's method, and our own script averages over energy, so counts and shares are approximate.", "A shell's centre is the mean energy of the middle 80% of its filled states, over all its element's atoms, and its marks are the means around their 10% and 90% points. Its count includes its share of the bonds, so a formally empty shell has one too.", "What a shell has below the lowest energy that is counted, as in the 2s bands of N, O and F, is left out, so its count can be short.", "In our tests against measurement (in arXiv:1505.05245 and arXiv:2007.11150), r²SCAN put the d states of Zn and Cd 1.6 to 3.2 eV too high.", "Energies are from the valence-band top, and states are counted down to −12 eV, or −17 for Zn 3d. A shell may have gaps between its marks, so its centre is a mean and needn't be a level. Weight in a distant band can pull a mark far out, and the centre too.", "The shares of the highest filled and the lowest empty state are means over any states that are degenerate with them. Those within 0.3 eV can differ, since a flatter band nearby can outweigh that state.", "The rest of the states lies in shells that aren't named, such as most elements' outer s, or in no orbital, as between the atoms. Most metals' empty p shells aren't projected on, so their neighbours' counts and shares take in part of that weight.", "The remaining notes are on the crystal's structure and ground state.", "In a crystal of molecules, the gap in r²SCAN+rVV10 was typically 35 to 45% narrower than by G₀W₀ in our tests."], "values": {"filled_shells": {"Zn 3d": {"electrons_per_atom": 10.0, "centre_eV": -5.12, "lower_mark_eV": -5.8, "upper_mark_eV": -3.2}, "C 2p": {"electrons_per_atom": 2.6, "centre_eV": -5.23, "lower_mark_eV": -8.1, "upper_mark_eV": -3.2}, "O 2p": {"electrons_per_atom": 4.1, "centre_eV": -5.42, "lower_mark_eV": -9.6, "upper_mark_eV": -1.4}, "N 2p": {"electrons_per_atom": 3.7, "centre_eV": -4.62, "lower_mark_eV": -9.1, "upper_mark_eV": -0.3}, "H 1s": {"electrons_per_atom": 0.6, "centre_eV": -5.48, "lower_mark_eV": -9.0, "upper_mark_eV": -3.0}, "Cl 3p": {"electrons_per_atom": 5.7, "centre_eV": -1.6, "lower_mark_eV": -3.6, "upper_mark_eV": -0.9}}, "shares_within_0.3_eV_of_the_valence_band_top_percent": {"N 2p": 67, "H 1s": 10, "Cl 3p": 7, "O 2p": 7, "C 2p": 6, "Zn 3d": 1, "the rest": 2}, "shares_within_0.3_eV_of_the_conduction_band_bottom_percent": {"C 2p": 45, "N 2p": 33, "H 1s": 10, "Cl 3p": 1, "the rest": 11}, "shares_of_the_highest_filled_state_percent": {"N 2p": 65, "H 1s": 10, "O 2p": 9, "Cl 3p": 7, "C 2p": 7, "Zn 3d": 1, "the rest": 2}, "shares_of_the_lowest_empty_state_percent": {"C 2p": 44, "N 2p": 32, "H 1s": 11, "Cl 3p": 1, "the rest": 12}}, "structure": {"cell": {"a": 7.413, "b": 7.856, "c": 8.944, "alpha": 101.71, "beta": 93.62, "gamma": 89.65}, "sites": [["Zn", "2i", 0.189, 0.2515, 0.1211], ["C", "2i", 0.2487, 0.1033, 0.5827], ["C", "2i", 0.2431, 0.2955, 0.8283], ["C", "2i", 0.2263, 0.6939, 0.2963], ["C", "2i", 0.2659, 0.6464, 0.1315], ["C", "2i", 0.3036, 0.4192, 0.6059], ["O", "2i", 0.2762, 0.4599, 0.9064], ["N", "2i", 0.1834, 0.1795, 0.8978], ["N", "2i", 0.231, 0.4855, 0.0626], ["N", "2i", 0.2831, 0.2728, 0.6814], ["N", "2i", 0.3317, 0.7668, 0.0654], ["H", "2i", 0.1044, 0.082, 0.5515], ["H", "2i", 0.1574, 0.0597, 0.8322], ["H", "2i", 0.1428, 0.8103, 0.3144], ["H", "2i", 0.1555, 0.5886, 0.3311], ["H", "2i", 0.1721, 0.4618, 0.5653], ["H", "2i", 0.3177, 0.0996, 0.4782], ["H", "2i", 0.3005, 0.0004, 0.6385], ["H", "2i", 0.3706, 0.5283, 0.6831], ["H", "2i", 0.3519, 0.7233, 0.3675], ["H", "2i", 0.3608, 0.888, 0.1272], ["H", "2i", 0.3589, 0.7425, 0.9537], ["H", "2i", 0.384, 0.3754, 0.5075], ["Cl", "2i", 0.0314, 0.7768, 0.7327], ["Cl", "2i", 0.4527, 0.1668, 0.2286]], "relaxed_in": "r²SCAN+rVV10", "starting_structure": "a measured one from the Crystallography Open Database"}, "ground_state": {"method": "r²SCAN+rVV10", "program": "our DFT code", "energy_above_hull_meV_per_atom": 205, "magnetic_order": "none"}, "notes_on_the_results": {"notes": ["The remaining notes are on the crystal's structure and ground state.", "Its volume ends 9% smaller than in the measured structure from which it began. The calculation leaves out thermal and zero-point expansion."]}, "run_times": {"this_property": ["Our DFT code, r²SCAN+rVV10 single point with density of states (50 atoms, 48 k-points, 448-point k-mesh for the density of states): 1.8 min on 16 vCPUs (AMD EPYC)."]}}